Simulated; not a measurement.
{"formula": "CuBr", "space_group": "F-43m", "property": "relaxed structure and ground state", "method": {"name": "optB88-vdW", "program": "VASP 6.6.1", "in_general": "The crystal is relaxed with density functional theory in VASP, a plane-wave PAW code, using optB88-vdW, a nonlocal van der Waals functional, with spin. DFT starts from a learned potential's guess (PET-MAD or PET-OMat) where that lies near the starting structure, and from the starting structure too where the guess goes far. A few collinear magnetic orders are tried wherever a moment survives, and the relaxation keeps the starting symmetry unless such an order lowers it. All this is at 0 K, for perfectly ordered crystals, without zero-point energy, spin–orbit coupling or a Hubbard U. VASP gives the energies, forces and stresses, and our own optimiser moves the atoms and the cell, with the stress corrected for the finite cutoff."}, "values": {"volume_Å3_per_atom": 23.26, "density_g_per_cm3": 5.12, "formation_energy_eV_per_atom": -0.273, "band_gap_eV": 0.42, "least_direct_gap_eV": 0.42, "magnetic_order": "none"}, "structure": {"cell": {"a": 5.709}, "sites": [["Cu", "4a", 0, 0, 0], ["Br", "4c", 0.25, 0.25, 0.25]], "relaxed_in": "optB88-vdW", "starting_structure": "a measured one from the Crystallography Open Database", "before_relaxation": {"space_group": "F-43m", "cell": {"a": 5.695}, "sites": [["Cu", "4a", 0, 0, 0], ["Br", "4c", 0.25, 0.25, 0.25]]}}, "measured": ["Measured at an unlisted temperature: a = 5.695 Å (Hull and Keen, Physical Review B, 1994; COD 9013929). The relaxed volume is 0.7% larger."], "notes_on_the_results": {"notes": ["Relaxed CuBr: space group F-43m, 2 atoms in the primitive cell, 23.26 Å³ per atom, 5.12 g/cm³", "Neighbours: Cu has 4 Br at 2.47 Å [CuBr₄ tetrahedron]. Br has 4 Cu at 2.47 Å.", "Formation energy: −0.273 eV per atom, from fcc Cu (space group Fm-3m) and solid Br₂ (space group Cmce).", "Magnetism: no moments. No lower state came from starting with parallel or opposed spins.", "Band gap (optB88-vdW): 0.42 eV, direct, at Γ."]}, "run_times": {"this_calculation": ["VASP, optB88-vdW single point, 5 runs: from 7 s (2 atoms, 6×6×6 k-mesh, light settings) to 24 s (4 atoms, 108 k-points, spin-polarised, light settings) on 16 vCPUs, summing to 58 s.", "The learned potential PET-OMat, finite-difference Hessian to precondition DFT's relaxation (2 atoms): 9 s on 4 vCPUs (AMD EPYC).", "VASP, optB88-vdW relaxation (2 atoms, 6×6×6 k-mesh, 3 steps): 20 s on 16 vCPUs (AMD EPYC).", "VASP, optB88-vdW single point with band energies (2 atoms, 432 k-points, bands at 98 k-points): 19 s on 16 vCPUs (AMD EPYC).", "Together these used 26 vCPU-minutes."]}}